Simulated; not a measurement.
{"formula": "La4Ag2S", "space_group": "C2/m", "property": "relaxed structure and formation energy", "method": {"name": "r²SCAN", "program": "dft", "known_error": "On alloys and other crystals with few anions or none in our tests, it missed measured formation enthalpies by 0.05 eV per atom and volumes by 1.5% on average. Its competing phases and elements may have used any of our builds. Put on one zero, their energies agreed within 0.13 meV per atom in nine of ten, but about one magnetic run in fifty ended in another state."}, "notes": ["A learned potential took the relaxation's first steps, and DFT finished it. No distortion of lower symmetry was looked for, except any that an order of spins or orbitals brings, so the crystal may be unstable against one.", "The hull is built from a list of measured and predicted phases of these elements, in the same method. Most of those were relaxed by a learned potential and then loosely by DFT, which in a few left the potential's cell as it was.", "In our tests the cohesive energies of 22 transition metals missed by 0.4 eV per atom on average, and a compound carries its elements' errors in proportion.", "The states at the Fermi level are averaged over about 0.1 eV.", "A label such as La1 counts that element's sites, in the structure's order.", "The formation energy is relative to double hcp La, fcc Ag and orthorhombic S₈.", "Our list of phases has no other structure of this formula, so none was compared."], "caution": "Some of these results are doubtful; see the notes after them.", "values": {"formation_energy_eV_per_atom": -0.805, "energy_above_hull_meV_per_atom": 45, "cohesive_energy_eV_per_atom": 4.29, "band_gap_eV": 0.0, "states_at_fermi_level_per_eV_per_atom": 0.82, "unenhanced_sommerfeld_coefficient_mJ_per_K2_per_mol_of_atoms": 1.92, "density_g_per_cm3": 6.31, "volume_Å3_per_atom": 30.21, "magnetic_order": "ferromagnetic", "kind_of_order_is_decided_in_this_method": false, "net_moment_μB_per_formula_unit": 0.35, "dimensions_of_bonding": 3, "is_polar": false, "nearest_neighbours_Å": {"La–S": 2.87, "Ag–Ag": 2.95}, "neighbours": {"La1": "1 S at 2.92 Å, 4 Ag (2 at 3.19 and 2 at 3.37 Å) and 10 La at 3.99 to 4.18 Å", "La2": "2 S at 2.87 Å (93° apart), 3 Ag (1 at 3.24 and 2 at 3.27 Å) and 6 La at 3.91 to 4.02 Å", "Ag": "1 Ag at 2.95 Å and 7 La at 3.19 to 3.37 Å", "S": "6 La (4 at 2.87 and 2 at 2.92 Å) [SLa₆ octahedron, angles 87 to 93°]"}, "lowest_mixture_of_other_formulas": [{"formula": "La2Ag", "space_group": "Pnma", "share_of_atoms": 0.429, "formation_energy_eV_per_atom": -0.181, "structure_is_by_analogy": true}, {"formula": "LaS", "space_group": "Fm-3m", "share_of_atoms": 0.286, "formation_energy_eV_per_atom": -2.435, "structure_is_from": "the Materials Project"}, {"formula": "LaAg", "space_group": "Pnma", "share_of_atoms": 0.286, "formation_energy_eV_per_atom": -0.268, "structure_is_by_analogy": true}], "energy_above_that_mixture_meV_per_atom": 45}, "structure": {"cell": {"a": 13.794, "b": 4.179, "c": 8.94, "beta": 124.86}, "sites": [["La", "4i", 0.0948, 0, 0.3871], ["La", "4i", 0.3351, 0, 0.9251], ["Ag", "4i", 0.3827, 0, 0.3244], ["S", "2a", 0, 0, 0]], "relaxed_in": "r²SCAN", "before_relaxation": {"source": "a calculated one from the Alexandria database", "space_group": "C2/m", "cell": {"a": 13.555, "b": 4.207, "c": 8.915, "beta": 124.06}, "sites": [["La", "4i", 0.0916, 0, 0.38], ["La", "4i", 0.3363, 0, 0.9255], ["Ag", "4i", 0.3794, 0, 0.3261], ["S", "2a", 0, 0, 0]]}}, "notes_on_the_results": {"notes": ["The magnetic order is undecided, since a rougher run with opposed spins, which are slight within the atomic spheres, ended near or below parallel spins and wasn't followed up. DFT often gives a metal weak moments that the real one lacks, so this one's may not be real."]}, "run_times": {"relaxation_and_ground_state": ["The learned potential PET-MAD, first guess at the structure, which DFT may not use (7 atoms): 19 s on 4 vCPUs (Intel Xeon).", "r²SCAN single point, 6 runs (7 atoms): from 12 s (160 k-points, light settings) to 60 s (160 k-points, spin-polarised, light settings) on 4 vCPUs (AMD EPYC), summing to 3.3 min.", "r²SCAN single point, 6 runs: from 13 s (7 atoms, 450 k-points) to 56 s (14 atoms, 96 k-points, spin-polarised, light settings) on 16 vCPUs (AMD EPYC), summing to 3.5 min.", "r²SCAN relaxation, 2 runs (7 atoms, 200 k-points): 13 s (5 steps) and 43 s (spin-polarised, 7 steps) on 16 vCPUs (AMD EPYC).", "r²SCAN single point with band energies (7 atoms, 450 k-points, bands at 315 k-points, spin-polarised): 41 s on 16 vCPUs (AMD EPYC).", "Together these used 96 vCPU-minutes."]}}